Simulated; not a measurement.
{"formula": "C4H2Cl2N2S", "space_group": "P2_1/c", "property": "relaxed structure and formation energy", "method": {"name": "r²SCAN+rVV10", "program": "dft", "known_error": "On molecular and organic crystals with hydrogen in our tests, none with a Hubbard U, it put 14 formation energies 0.1 eV per atom below their measured enthalpies, and made volumes 5% too small, on average. Its competing phases and elements may have used any of our builds. Put on one zero, their energies agreed within 0.13 meV per atom in nine of ten, but about one magnetic run in fifty ended in another state."}, "notes": ["A learned potential took the relaxation's first steps, and DFT finished it. No distortion of lower symmetry was looked for, except any that an order of spins or orbitals brings, so the crystal may be unstable against one.", "The hull is built from a list of measured and predicted phases of these elements, in the same method. Most of those were relaxed by a learned potential and then loosely by DFT, which in a few left the potential's cell as it was.", "The cohesive energy is relative to free atoms, and not to free molecules.", "An organic compound can lie far above the hull and still keep, since its bonds change only over high barriers.", "The groups are judged by their atoms' distances, and leave out bonds to metals.", "A label such as C1 counts that element's sites, in the structure's order.", "The formation energy is relative to graphite, H₂ molecules, N₂ molecules, orthorhombic S₈ and Cl₂ molecules.", "Our list of phases has no other structure of this formula, so none was compared.", "In a crystal of molecules, the gap in r²SCAN+rVV10 was typically 35 to 45% narrower than by G₀W₀ in our tests."], "structure": {"cell": {"a": 3.752, "b": 17.541, "c": 9.522, "beta": 98.4}, "sites": [["C", "4e", 0.0397, 0.0587, 0.2798], ["C", "4e", 0.0585, 0.1965, 0.3261], ["C", "4e", 0.092, 0.6346, 0.2686], ["C", "4e", 0.325, 0.6462, 0.3882], ["H", "4e", 0.4169, 0.7026, 0.4218], ["H", "4e", 0.4245, 0.5985, 0.4544], ["N", "4e", 0.2531, 0.042, 0.3923], ["N", "4e", 0.2719, 0.1904, 0.4428], ["S", "4e", 0.4182, 0.1074, 0.5071], ["Cl", "4e", 0.065, 0.7111, 0.726], ["Cl", "4e", 0.1094, 0.0182, 0.8284]], "relaxed_in": "r²SCAN+rVV10", "before_relaxation": {"source": "a measured one from the Crystallography Open Database", "space_group": "P2_1/c", "cell": {"a": 3.813, "b": 17.606, "c": 9.64, "beta": 99.09}, "sites": [["C", "4e", 0.0407, 0.059, 0.2789], ["C", "4e", 0.0606, 0.1964, 0.3241], ["C", "4e", 0.0903, 0.6347, 0.2695], ["C", "4e", 0.3171, 0.6456, 0.3891], ["H", "4e", 0.3878, 0.6945, 0.4172], ["H", "4e", 0.4037, 0.6042, 0.444], ["N", "4e", 0.2515, 0.0421, 0.3906], ["N", "4e", 0.2696, 0.1916, 0.4397], ["S", "4e", 0.4189, 0.1082, 0.5044], ["Cl", "4e", 0.067, 0.7115, 0.7285], ["Cl", "4e", 0.1111, 0.0182, 0.827]]}}, "values": {"formation_energy_eV_per_atom": 0.091, "energy_above_hull_meV_per_atom": 357, "cohesive_energy_eV_per_atom": 4.53, "band_gap_eV": 2.64, "gap_is_direct": false, "least_direct_gap_eV": 2.71, "density_g_per_cm3": 1.94, "volume_Å3_per_atom": 14.09, "magnetic_order": "none", "covalent_groups_of_non_metals_per_formula_unit": {"C4H2Cl2N2S": 1}, "dimensions_of_bonding": 0, "is_polar": false, "nearest_neighbours_Å": {"C–H": 1.08, "C–N": 1.27, "C–C": 1.35, "N–S": 1.64, "C–Cl": 1.74}, "neighbours": {"C1 and C2": "1 N at 1.27 to 1.28 Å, 1 C at 1.47 Å (N–C–C 128°) and 1 Cl at 1.74 Å", "C3": "3 C (1 at 1.35 and 2 at 1.47 Å)", "C4": "2 H at 1.08 Å (118° apart) and 1 C at 1.35 Å", "H1 and H2": "1 C at 1.08 Å", "N1 and N2": "1 C at 1.27 to 1.28 Å and 1 S at 1.64 Å (C–N–S 122°)", "S": "2 N at 1.64 Å (107° apart)", "Cl1 and Cl2": "1 C at 1.74 Å"}, "lowest_mixture_of_other_formulas": [{"formula": "C", "share_of_atoms": 0.348}, {"formula": "NH4Cl", "space_group": "P-43m", "share_of_atoms": 0.273, "formation_energy_eV_per_atom": -0.706, "structure_is_from": "the Materials Project"}, {"formula": "S2Cl2", "space_group": "Fdd2", "share_of_atoms": 0.182, "formation_energy_eV_per_atom": -0.269, "structure_is_from": "the Materials Project"}, {"formula": "N2", "space_group": "P4_2/mnm", "share_of_atoms": 0.136, "formation_energy_eV_per_atom": -0.047, "structure_is_from": "the Materials Project"}, {"formula": "C2Cl6", "space_group": "Pnma", "share_of_atoms": 0.061, "formation_energy_eV_per_atom": -0.301, "structure_is_from": "the Materials Project"}], "energy_above_that_mixture_meV_per_atom": 357}, "measured": ["The calculation began from the structure of COD 7219454 (doi:10.1039/C4RA16144K).", "Measured: volume 14.52 Å³/atom (100 K, diffraction)."], "notes_on_the_results": {"notes": ["The strongest bonds, judged by their lengths, form separate C₄H₂N₂SCl₂ groups, and the shortest contact between those is H–N at 2.47 Å. Between atoms other than H it is N–N at 2.95 Å.", "No moments survive from a start with parallel spins.", "The band gap is indirect, from a point near k = (0.39, 0, −0.1) to a point near k = (0.14, 0.04, −0.19). The least direct gap lies at a point near k = (0.22, 0, −0.11). Here k is in the reciprocal axes of the conventional cell."]}, "run_times": {"relaxation_and_ground_state": ["The learned potential PET-MAD, first guess at the structure, which DFT may not use (44 atoms): 25 s on 4 vCPUs (AMD EPYC).", "r²SCAN+rVV10 single point (44 atoms, 16 k-points, spin-polarised): 19 s on 16 vCPUs (Intel Xeon).", "r²SCAN+rVV10 relaxation, 3 runs (44 atoms): from 10 s (16 k-points, 2 steps) to 80 s (16 k-points, 13 steps) on 16 vCPUs, summing to 1.9 min.", "r²SCAN+rVV10 single point with band energies, 3 runs (44 atoms, 16 k-points): from 11 s (bands at 27 k-points) to 15 s (bands at 37 k-points) on 16 vCPUs (AMD EPYC), summing to 38 s.", "Together these used 46 vCPU-minutes."]}}